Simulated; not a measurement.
{"reaction": "[Mn(C₃H₂O₄)(H₂O)₄] + H₂O ⇌ [Mn(C₃H₂O₄)(OH)(H₂O)₄]⁻ + H⁺", "what": "Loss of a proton from Mn(II) with 1 × malonate, at a net charge of 0", "ligand": {"name": "malonate", "as_a_neutral_molecule": "C₃H₄O₄", "SMILES_without_its_movable_protons,_and_with_its_donors_numbered": "[O-:1]C(=[O:2])CC([O-:3])=[O:4]"}, "about": "An equilibrium in water at 25 °C and infinite dilution, of the sort that decides what wet etches, cleans and polishes dissolve and keep in solution. A complex here has one central atom, and is given in its lowest form found, with whatever number of bound waters that has. Ions and ligands are crossed to fill series, so many of these species would really precipitate, polymerise or react further, or form too slowly to be seen, and none of that is considered.", "series": ["Loss of a proton from M(II) with 1 × malonate, at a net charge of 0", "Loss of a proton from Mn(II) with 1 × L, at a net charge of 0", "Loss of a proton from Mn(II) with n × malonate, at a net charge of +2 − 2n", "Loss of a proton from Mn(II) with 1 × malonate, at a net charge of q"], "method": {"solvent": "There are two models of the water, both inside a continuum. The fuller one gives each solute 12 explicit outer waters, beyond any that are bound to its centre. The other has no outer waters. The continuum has no hydrogen bonds, and hydrates small or highly charged ions too weakly, so without outer waters a reaction that neutralises charge is often too favourable by many powers of ten.", "structures": "The learned potential OrbMol-v2, with a cheap continuum and corrections from DFT, searched the number of bound waters, the donors, the protons' places, the shape and the conformation. The lowest forms were then relaxed in B3LYP-D4 by PySCF, in C-PCM water with SMD's radii, with def2-SVP on H to F, def2-TZVP on heavier atoms (less the main groups' f functions), and diffuse functions on N, chalcogens and halogens. They were ranked by their free energy in ωB97M-V, the main method, less 8 kJ/mol for each bound water, which is our estimate of its gain from outer waters. The lowest was given outer waters, as were any close second and any likely form with one or two more bound waters, which may last only among outer ones. The lowest of those was then taken, by that method and the potential's vibrations, or by DFT's own where those were in doubt. It's used in every method. The model with no outer waters uses the form from which that cluster was begun, which needn't be its own lowest. Except under its clusters, a species is described below as it is with no outer waters.", "outer_waters": "The learned potential searched about 250 arrangements of the outer waters on that form, and B3LYP-D4 relaxed the whole of the likeliest cluster in which the solute keeps its protons and ligands. Its vibrations are from one-sided differences of DFT's forces, less the potential's estimate of their anharmonic error. A solute X has the chemical potential of X(H₂O)₁₂, less that of (H₂O)₁₂ at a twelfth of the liquid's concentration. One minimum so stands for the liquid's many arrangements. Bound waters may come off as it relaxes, which leaves more than 12 outer ones, and those further ones are subtracted at water's own chemical potential. The solute's conformation isn't searched again among the waters, so it may keep an inner hydrogen bond that they would really open. A free ligand, or an ion with only water's ligands, usually has the mean of two or three independent searches. Any CCSD(T) value with outer waters is ωB97M-V's, plus what CCSD(T) changes in the reaction without them, in which each proton is for this counted as H₃O⁺ less H₂O. There is none if a species has another form among the waters.", "free_energies": "All methods share the terms for nuclear motion: a rigid rotor with B3LYP-D4's unscaled harmonic vibrations, from differences of its forces, with Grimme's free-rotor entropy for modes under about 100 cm⁻¹. Small imaginary wavenumbers, which waters' nearly free turns often give, count as real. The terms include the spin's multiplicity and the symmetry number, which for a complex and its clusters is that of its donors on the nearest ideal polyhedron, halved if it's chiral and its ligand isn't. A linear complex has the whole molecule's, if that is larger. Other forms, conformers and orbital degeneracy aren't counted. Solutes are at 1 mol/L, and water is the pure liquid.", "stand_ins": "So it searched again, with a closed-shell element standing in for the centre, for the forms and outer waters of [Mn(C₃H₂O₄)(OH)(H₂O)₃]⁻. DFT relaxed both results with the real element, and the second was taken if it was clearly lower or a new form.", "energies": "Final energies are single points by PySCF, in the def2-TZVPD basis with density fitting, in SMD's continuum of water at 25 °C, with SMD18's radii for Br and I and at least 2 Å for each metal. Elements past Kr have def2's scalar-relativistic core potentials, and there is no other relativity, no spin–orbit coupling and no counterpoise correction. The second continuum is C-PCM, with 1.2 times the van der Waals radii (1.32 Å for H, and at least 2.4 Å for metals) and no surface tensions. The values in a vacuum are on the same structures. There most ions with two or more negative charges don't bind their last electrons, which only the basis holds in. Open shells are unrestricted. Several fillings of the centre's open shell were tried where its levels lie close.", "water": "With outer waters, a water molecule's chemical potential is the step from (H₂O)₁₂ to (H₂O)₁₃, by the means of about 16 searches of each. Without them, it's that of one molecule in the continuum, at 55.34 mol/L.", "protons": "With outer waters, the proton's chemical potential is calculated, as the step from (H₂O)₁₂ to H⁺(H₂O)₁₂. Without them it isn't calculated: its hydration free energy is −1112.5 kJ/mol, which Tissandier and colleagues derived from measurements (as given by Kelly, Cramer and Truhlar, J. Phys. Chem. B 111, 408).", "properties": "Charges, spins and Wiberg's bond orders are of ωB97M-V's orbitals in SMD, in intrinsic atomic orbitals that are built on the free atoms' Hartree–Fock orbitals. The frontier levels are that calculation's too, where the lowest empty one is often a diffuse state, and the dipole is about the centre of mass.", "tests": "Of 464 species that were searched again with twice the starts, 13 came out over 14 kJ/mol lower with outer waters, which is 2.5 powers of ten in a constant, and 13 as much higher. The largest fall was 25 kJ/mol. Of 925 searches of outer waters on ions that had several, 1 ended over 25 kJ/mol above their middle one, or the lower of two. Such a stray is left out, but wouldn't be noticed in a complex with a ligand, which nearly always has only one. In 189 reactions with no outer waters, ωB97M-V/def2-QZVPPD was 2.9 kJ/mol from the main method on average (4.2% of their free energies' mean size). In 189 reactions with no outer waters, ωB97M-V by Psi4 was 0.9 kJ/mol from the main method on average (1.3% of their free energies' mean size).", "runs": "The runs below include those on rival forms, whose warnings needn't apply to the forms that are used."}, "results": [{"model": "with 12 outer waters", "equation": "[Mn(C₃H₂O₄)(H₂O)₄] + H₂O ⇌ [Mn(C₃H₂O₄)(OH)(H₂O)₄]⁻ + H⁺", "known_error": "Against 183 pKa values of complexes and oxoacids that were measured, or follow from measured constants, ωB97M-V's values with 12 outer waters were 1.6 powers of ten off on average (26% of their mean size), with a mean error of −0.3. The other methods' average misses were: PBE0-D3(BJ) 2.2, r²SCAN-D4 2.6, CCSD(T) 2.1 (on 81). Between like-charged cases that differ only in the ion or the ligand, the 1548 changes were off by 55% of their measured mean size, and 90% of the 1221 of a power of ten or more had the right sign. Within one oxidation state, the 563 changes were off by 80% of their measured mean size, and 85% of the 362 of a power of ten or more had the right sign. The check of ωB97M-V, whose marks were 2 powers of ten, 50% and 85%, was missed. For the 50 with this case's charges, the mean error was −1.0, with a standard deviation of 2.2. For the 6 with this ion, the mean error was −0.4, with a standard deviation of 2.2. Too few have this ligand to give an error for those.", "scatter": "Independent searches of one solute's outer waters scatter by about 6 kJ/mol, which here is a standard deviation of about 1.4 in the value.", "pKa": {"ωB97M-V": 11.3, "PBE0-D3(BJ)": 10.4, "r²SCAN-D4": 9.7}, "agreement": "The 3 methods agree in sign, and span 1.6, or 14% of ωB97M-V's value. They share the structures and the model of the water, whose errors aren't in that spread."}, {"model": "with no outer waters", "equation": "[Mn(C₃H₂O₄)(H₂O)₄] ⇌ [Mn(C₃H₂O₄)(OH)(H₂O)₃]⁻ + H⁺", "known_error": "Against 184 pKa values of complexes and oxoacids that were measured, or follow from measured constants, ωB97M-V's values with no outer waters were 3.7 powers of ten off on average (61% of their mean size), with a mean error of −1.6. The other methods' average misses were: PBE0-D3(BJ) 3.7, r²SCAN-D4 3.6, LC-ωPBE-D3(BJ) 3.8, CCSD(T) 4.3 (on 98). Between like-charged cases that differ only in the ion or the ligand, the 1583 changes were off by 91% of their measured mean size, and 87% of the 1256 of a power of ten or more had the right sign. Within one oxidation state, the 564 changes were off by 118% of their measured mean size, and 85% of the 363 of a power of ten or more had the right sign. The check of ωB97M-V, whose marks were 2 powers of ten, 50% and 85%, was missed. For the 51 with this case's charges, the mean error was −1.4, with a standard deviation of 3.9. For the 6 with this ion, the mean error was −0.8, with a standard deviation of 2.0. Too few have this ligand to give an error for those.", "pKa": {"ωB97M-V": 14.4, "PBE0-D3(BJ)": 15.8, "r²SCAN-D4": 14.3, "LC-ωPBE-D3(BJ)": 16.7}, "agreement": "The 4 methods agree in sign, and span 2.4, or 17% of ωB97M-V's value. They share the structures and the model of the water, whose errors aren't in that spread.", "in_another_continuum": {"ωB97M-V in C-PCM": 13.9}}], "free_energy's_parts_kJ_per_mol": {"ωB97M-V energy in a vacuum": 1333.1, "ωB97M-V SMD solvation": -94.3, "the protons' cited hydration": -1112.5, "B3LYP-D4 nuclear motion, with spin and symmetry": -44.2, "total with no outer waters": 82.1, "ωB97M-V change to the model with outer waters": -17.5, "total with 12 outer waters": 64.5}, "species": [{"species": "[Mn(C₃H₂O₄)(H₂O)₄]", "spin": "sextet", "spins_tried": ["sextet"], "ωB97M-V_⟨S²⟩": 8.752, "coordination_number": 6, "shape": "octahedral", "opposite_each_other": ["H₂O and H₂O", "H₂O and carboxyl O of C₃H₂O₄", "H₂O and carboxyl O of C₃H₂O₄"], "bonds_to_the_centre": [{"donor": "carboxyl O of C₃H₂O₄", "B3LYP-D4_lengths_Å": [2.112, 2.115], "ωB97M-V_bond_orders": [0.21, 0.2]}, {"donor": "H₂O", "B3LYP-D4_lengths_Å": [2.249, 2.249, 2.261, 2.262], "ωB97M-V_bond_orders": [0.14, 0.14, 0.14, 0.13]}], "ωB97M-V_charges_e": {"Mn": 1.45, "C₃H₂O₄": -1.75, "H₂O, on average": 0.08}, "ωB97M-V_spin_on_the_centre": 4.79, "most_positive_proton": {"on": "O", "ωB97M-V_charge_e": 0.431, "B3LYP-D4_bond_length_Å": 0.971}, "ωB97M-V_levels_eV": {"highest filled": -8.813, "lowest empty": 0.518}, "ωB97M-V_dipole_D": 21.97, "ωB97M-V_SMD_solvation_energy_kJ_per_mol": -290.2, "B3LYP-D4_zero_point_energy_kJ_per_mol": 392.2, "symmetry_number": 2, "searched": {"relaxations by the learned potential": 660, "constitutions ranked by DFT": 84, "forms that DFT began to relax": 12}, "other_forms": [{"form": "[Mn(C₃H₂O₄)(H₂O)₅]", "spin": "sextet", "shape": "octahedral", "donors": {"carboxyl O of C₃H₂O₄": 1, "H₂O": 5}, "free_energy_above_it_with_no_outer_waters_kJ_per_mol": {"ωB97M-V": 21.6, "PBE0-D3(BJ)": 20.5, "r²SCAN-D4": 16.2, "LC-ωPBE-D3(BJ)": 26.1}}, {"form": "[Mn(C₃H₂O₄)(H₂O)₃]", "spin": "sextet", "shape": "trigonal bipyramidal", "donors": {"carboxyl O of C₃H₂O₄": 2, "H₂O": 3}, "free_energy_above_it_with_no_outer_waters_kJ_per_mol": {"ωB97M-V": 8.7, "PBE0-D3(BJ)": 4.2, "r²SCAN-D4": 8.0, "LC-ωPBE-D3(BJ)": 3.0}}], "B3LYP-D4_harmonic_wavenumbers_cm⁻¹": "31 44 50 57 65 72 85 94 95 99 106 118 119 124 149 185 198 219 268 272 290 304 316 335 356 362 401 457 459 464 477 509 576 660 706 823 949 962 977 1159 1285 1345 1423 1433 1569 1575 1576 1586 1587 1605 3063 3158 3755 3756 3758 3760 3832 3833 3834 3835", "B3LYP-D4_atoms_Å": "Mn 0.000 0.000 0.000; O 3.347 -2.479 -0.746; C 2.191 -2.094 -0.476; O 1.766 -0.912 -0.724; C 1.213 -3.094 0.154; C 0.548 -2.639 1.458; O -0.100 -1.535 1.447; O 0.641 -3.371 2.464; H 1.721 -4.050 0.315; H 0.403 -3.250 -0.580; O 0.290 1.647 -1.504; O -1.430 -1.024 -1.421; O 1.049 1.401 1.433; O -1.855 1.055 0.710; H -0.458 2.251 -1.642; H 0.563 1.371 -2.394; H -1.609 -0.546 -2.247; H -1.162 -1.915 -1.696; H 1.301 0.991 2.277; H 1.867 1.796 1.091; H -1.787 1.481 1.579; H -2.667 0.524 0.747", "forms_compared_with_outer_waters": {"about": "Each is from its own search, and as DFT left it. Their free energies are by ωB97M-V and the learned potential's vibrations, and are unsure by about 10 kJ/mol. ", "forms": [{"form": "[Mn(C₃H₂O₄)(H₂O)₄]", "spin": "sextet", "shape": "octahedral", "donors": {"carboxyl O of C₃H₂O₄": 2, "H₂O": 4}, "free_energy_kJ_per_mol": 0}, {"form": "[Mn(C₃H₂O₄)(H₂O)₅]", "spin": "sextet", "shape": "octahedral", "donors": {"carboxyl O of C₃H₂O₄": 1, "H₂O": 5}, "free_energy_kJ_per_mol": 9}]}, "its_clusters_with_outer_waters": [{"hydrogen_bonds_given_to_the_outer_waters": 7, "hydrogen_bonds_taken_from_them": 8, "ωB97M-V_charge_on_them_e": 0.02, "B3LYP-D4_bonds_to_the_centre_Å": {"carboxyl O of C₃H₂O₄": [2.166, 2.199], "H₂O": [2.199, 2.228, 2.248, 2.263]}, "ωB97M-V_chemical_potential_less_that_with_no_outer_waters_kJ_per_mol": -22.3}], "the_first_cluster's_B3LYP-D4_atoms_Å": "Mn 0.000 0.000 0.000; O 3.020 -2.676 -1.202; C 2.105 -2.223 -0.483; O 1.913 -0.975 -0.288; C 1.151 -3.222 0.182; C 0.448 -2.652 1.402; O -0.481 -1.788 1.186; O 0.804 -3.002 2.545; H 1.712 -4.128 0.440; H 0.399 -3.484 -0.580; O 0.770 1.747 -1.187; O -0.761 -0.982 -1.814; O 0.597 1.021 1.888; O -1.979 1.080 0.188; H -0.005 2.250 -1.528; H 1.263 1.460 -2.003; H -0.930 -0.437 -2.623; H -1.559 -1.522 -1.619; H 0.975 0.420 2.586; H 1.263 1.725 1.710; H -1.954 1.707 0.928; H -2.768 0.500 0.376; O -2.608 -2.582 -0.537; H -1.864 -2.499 0.097; H -3.271 -1.966 -0.160; O -1.527 1.585 3.588; H -0.777 1.539 2.951; H -2.117 2.269 3.239; O 2.327 2.819 0.766; H 1.787 2.636 -0.041; H 2.399 3.782 0.844; O 5.651 0.722 -1.842; H 5.647 1.618 -2.211; H 5.089 0.776 -1.024; O -0.868 0.691 -3.961; H 0.110 0.780 -3.922; H -1.203 1.457 -3.449; O 4.050 0.648 0.347; H 3.319 0.045 0.074; H 3.594 1.493 0.542; O -1.686 2.614 -2.083; H -2.024 2.132 -1.294; H -2.100 3.489 -2.072; O 1.398 -0.647 3.848; H 1.117 -1.529 3.506; H 0.811 -0.470 4.599; O 1.904 0.947 -3.496; H 2.350 1.655 -3.984; H 2.590 0.227 -3.384; O -3.948 -0.596 0.900; H -4.847 -0.291 1.093; H -3.511 -0.780 1.778; O 3.820 -0.907 -3.158; H 3.556 -1.534 -2.440; H 4.525 -0.349 -2.752; O -2.373 -1.032 3.036; H -2.123 -0.114 3.289; H -1.629 -1.337 2.462"}, {"species": "[Mn(C₃H₂O₄)(OH)(H₂O)₃]⁻", "spin": "sextet", "spins_tried": ["sextet"], "ωB97M-V_⟨S²⟩": 8.753, "coordination_number": 5, "shape": "trigonal bipyramidal", "opposite_each_other": ["H₂O and carboxyl O of C₃H₂O₄"], "bonds_to_the_centre": [{"donor": "carboxyl O of C₃H₂O₄", "B3LYP-D4_lengths_Å": [2.164], "ωB97M-V_bond_orders": [0.18]}, {"donor": "OH", "B3LYP-D4_lengths_Å": [1.991], "ωB97M-V_bond_orders": [0.35]}, {"donor": "H₂O", "B3LYP-D4_lengths_Å": [2.179, 2.209, 2.279], "ωB97M-V_bond_orders": [0.17, 0.16, 0.13]}], "ωB97M-V_charges_e": {"Mn": 1.43, "C₃H₂O₄": -1.67, "OH": -0.79, "H₂O, on average": 0.01}, "ωB97M-V_spin_on_the_centre": 4.78, "most_positive_proton": {"on": "O", "ωB97M-V_charge_e": 0.428, "B3LYP-D4_bond_length_Å": 0.971}, "ωB97M-V_levels_eV": {"highest filled": -8.732, "lowest empty": 0.652}, "ωB97M-V_dipole_D": 20.57, "ωB97M-V_SMD_solvation_energy_kJ_per_mol": -384.5, "B3LYP-D4_zero_point_energy_kJ_per_mol": 362.3, "symmetry_number": 1, "searched": {"relaxations by the learned potential": 440, "constitutions ranked by DFT": 57, "forms that DFT began to relax": 18}, "other_forms": [{"form": "[Mn(C₃H₂O₄)(OH)(H₂O)₂]⁻", "spin": "sextet", "shape": "trigonal bipyramidal", "donors": {"carboxyl O of C₃H₂O₄": 2, "OH": 1, "H₂O": 2}, "free_energy_above_it_with_no_outer_waters_kJ_per_mol": {"ωB97M-V": -18.3, "PBE0-D3(BJ)": -14.5, "r²SCAN-D4": -12.4, "LC-ωPBE-D3(BJ)": -20.7}}, {"form": "[Mn(C₃H₂O₄)(OH)(H₂O)]⁻", "spin": "sextet", "shape": "tetrahedral", "donors": {"carboxyl O of C₃H₂O₄": 2, "H₂O": 1, "OH": 1}, "free_energy_above_it_with_no_outer_waters_kJ_per_mol": {"ωB97M-V": -13.5, "PBE0-D3(BJ)": -16.1, "r²SCAN-D4": -9.3, "LC-ωPBE-D3(BJ)": -24.1}}], "B3LYP-D4_harmonic_wavenumbers_cm⁻¹": "23 40 43 57 72 84 91 99 119 124 149 163 169 175 225 232 256 280 290 326 339 367 421 453 459 472 545 570 585 592 627 696 810 881 928 945 967 1007 1171 1268 1360 1412 1469 1539 1565 1571 1599 1605 3021 3070 3081 3135 3757 3804 3813 3823 3832", "B3LYP-D4_atoms_Å": "Mn 0.000 0.000 0.000; O 0.042 -0.374 2.131; C 0.968 -0.998 2.743; O 1.565 -2.005 2.271; C 1.404 -0.459 4.090; C 2.494 0.629 3.980; O 3.086 0.937 5.043; O 2.727 1.159 2.852; H 0.546 0.003 4.604; H 1.789 -1.268 4.724; O -1.892 0.603 -0.149; O 0.875 -2.012 -0.256; O 1.655 1.346 0.449; O 0.553 0.299 -2.191; H -2.185 0.865 -1.033; H 0.262 -2.721 -0.505; H 1.154 -2.194 0.694; H 2.400 1.382 -0.169; H 2.045 1.229 1.367; H -0.159 0.662 -2.742; H 0.839 -0.509 -2.647", "forms_compared_with_outer_waters": {"about": "Each is from its own search, and as DFT left it. Their free energies are by ωB97M-V and the learned potential's vibrations, and are unsure by about 10 kJ/mol. ", "forms": [{"form": "[Mn(C₃H₂O₄)(OH)(H₂O)₄]⁻", "spin": "sextet", "shape": "octahedral", "donors": {"carboxyl O of C₃H₂O₄": 1, "OH": 1, "H₂O": 4}, "free_energy_kJ_per_mol": 0}, {"form": "[Mn(C₃H₂O₄)(OH)(H₂O)₃]⁻", "spin": "sextet", "shape": "trigonal bipyramidal", "donors": {"carboxyl O of C₃H₂O₄": 1, "OH": 1, "H₂O": 3}, "free_energy_kJ_per_mol": 15}, {"form": "[Mn(C₃H₂O₄)(OH)(H₂O)₂]⁻", "spin": "sextet", "shape": "trigonal bipyramidal", "donors": {"carboxyl O of C₃H₂O₄": 2, "OH": 1, "H₂O": 2}, "free_energy_kJ_per_mol": 16}]}, "its_clusters_with_outer_waters": [{"its_form_in_this_cluster": {"form": "[Mn(C₃H₂O₄)(OH)(H₂O)₄]⁻", "spin": "sextet", "shape": "octahedral", "donors": {"carboxyl O of C₃H₂O₄": 1, "OH": 1, "H₂O": 4}}, "hydrogen_bonds_given_to_the_outer_waters": 6, "hydrogen_bonds_taken_from_them": 10, "ωB97M-V_charge_on_them_e": -0.33, "B3LYP-D4_bonds_to_the_centre_Å": {"carboxyl O of C₃H₂O₄": [2.234], "OH": [2.093], "H₂O": [2.188, 2.279, 2.288, 2.317]}, "ωB97M-V_chemical_potential_less_that_with_no_outer_waters_kJ_per_mol": -46.9}], "the_first_cluster's_B3LYP-D4_atoms_Å": "Mn 0.000 0.000 0.000; O 0.454 -0.276 2.170; C 1.504 -0.806 2.645; O 2.046 -1.835 2.151; C 2.143 -0.135 3.845; C 2.935 1.131 3.482; O 3.278 1.886 4.421; O 3.230 1.343 2.262; H 1.366 0.148 4.569; H 2.841 -0.821 4.347; O -0.911 1.877 0.174; O 0.880 -2.133 -0.206; O 2.011 0.858 -0.094; O 0.069 0.053 -2.286; H -1.753 1.939 -0.298; H 0.158 -2.804 -0.143; H 1.370 -2.173 0.662; H 2.721 0.544 -0.704; H 2.441 0.980 0.786; H 0.431 0.939 -2.565; H 0.725 -0.610 -2.597; O -2.036 -1.024 0.048; H -2.601 -0.657 0.779; H -2.464 -0.787 -0.810; O 2.853 3.887 1.239; H 3.680 4.160 0.814; H 3.055 3.008 1.639; O 2.113 -1.855 -2.564; H 2.144 -2.652 -3.114; H 1.723 -2.132 -1.695; O 4.069 -0.098 -1.615; H 4.509 -0.369 -0.776; H 3.567 -0.872 -1.949; O 5.161 -0.329 0.934; H 4.536 0.274 1.389; H 5.066 -1.173 1.430; O 1.073 2.480 -2.939; H 2.022 2.376 -3.106; H 1.015 3.009 -2.096; O 0.683 3.814 -0.614; H 1.445 3.808 0.004; H 0.059 3.095 -0.275; O -1.357 1.735 2.767; H -1.240 1.917 1.783; H -0.660 1.058 2.900; O -2.656 -0.281 -2.506; H -1.681 -0.179 -2.609; H -2.905 -0.992 -3.116; O 4.615 -2.566 2.504; H 3.649 -2.348 2.448; H 4.703 -3.433 2.080; O 2.717 1.248 7.013; H 3.200 1.903 7.538; H 2.919 1.482 6.071; O -1.377 -3.664 0.081; H -1.708 -4.104 -0.716; H -1.790 -2.766 0.074; O -3.362 -0.029 2.187; H -4.169 0.470 1.991; H -2.697 0.654 2.471"}], "run_times": ["a search by a learned potential (OrbMol-v2, with a cheap continuum), with single points by B3LYP-D4 in C-PCM water in PySCF (25 atoms): 472 s on 16 vCPUs (AMD EPYC).", "relaxation of the likeliest forms by B3LYP-D4 in C-PCM water, in PySCF, 6 runs (22 to 25 atoms): 198 to 1,148 s each on 16 vCPUs (AMD EPYC, Intel Xeon).", "a search by a learned potential (OrbMol-v2, with a cheap continuum), with single points and forces by B3LYP-D4 in C-PCM water in PySCF, 3 runs (24 to 25 atoms): 587 to 819 s each on 16 vCPUs (AMD EPYC, Intel Xeon).", "a search by a learned potential (OrbMol-v2, with a cheap continuum), with single points by B3LYP-D4 in C-PCM water in PySCF (3 atoms): 18 s on 8 vCPUs (AMD EPYC).", "relaxation of the likeliest forms by B3LYP-D4 in C-PCM water, in PySCF (3 atoms): 17 s on 4 vCPUs (AMD EPYC).", "vibrations by B3LYP-D4 in C-PCM water, in PySCF (3 atoms): 5 s on 4 vCPUs (AMD EPYC).", "def2-TZVPD single points in PySCF, in four functionals in SMD water, and in ωB97M-V also in C-PCM and a vacuum, 12 runs (3 to 24 atoms): 11 to 1,839 s each on 4 vCPUs (AMD EPYC, Intel Xeon).", "def2-TZVPD single points in PySCF, in four functionals in SMD water, and in ωB97M-V also in C-PCM and a vacuum, 2 runs (25 atoms): 1,028 to 1,056 s each on 8 vCPUs (Intel Xeon).", "vibrations by B3LYP-D4 in C-PCM water, in PySCF, 7 runs (15 to 25 atoms): 205 to 981 s each on 16 vCPUs (AMD EPYC).", "relaxation of the likeliest forms by B3LYP-D4 in C-PCM water, in PySCF (19 atoms): 233 s on 8 vCPUs (AMD EPYC).", "a search of outer waters by a learned potential (OrbMol-v2, with a cheap continuum), 5 runs (54 to 61 atoms): 740 to 1,327 s each on 32 vCPUs (AMD EPYC, Intel Xeon).", "relaxation with outer waters by B3LYP-D4 in C-PCM water, in PySCF, 6 runs (57 to 61 atoms): 868 to 1,489 s each on 32 vCPUs (AMD EPYC, Intel Xeon).", "def2-TZVPD single points in PySCF, in three functionals in SMD water, 5 runs (54 to 61 atoms): 820 to 1,406 s each on 32 vCPUs (AMD EPYC, Intel Xeon).", "vibrations with outer waters by B3LYP-D4 in C-PCM water, in PySCF, 9 runs (58 to 60 atoms): 1,725 to 2,717 s each on 32 vCPUs (AMD EPYC, Intel Xeon).", "a search by a learned potential (OrbMol-v2, with a cheap continuum and a closed-shell stand-in for the centre), with single points and forces by B3LYP-D4 in C-PCM water in PySCF (24 atoms): 636 s on 16 vCPUs (AMD EPYC).", "a search for forms with more bound waters by a learned potential (OrbMol-v2, with a cheap continuum), with single points by B3LYP-D4 in C-PCM water in PySCF (24 atoms): 106 s on 8 vCPUs (AMD EPYC).", "relaxation with outer waters by B3LYP-D4 in C-PCM water, in PySCF, 2 runs (54 atoms): 1,013 to 1,314 s each on 16 vCPUs (AMD EPYC).", "a search of outer waters by a learned potential (OrbMol-v2, with a cheap continuum), with a closed-shell stand-in for the centre, 3 runs (54 to 60 atoms): 1,138 to 2,046 s each on 32 vCPUs (AMD EPYC, Intel Xeon)."]}